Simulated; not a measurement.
{"material": "amorphous SiO₂/largely crystalline HfO₂ with an oxide layer of 50% Ga and 50% Sc", "family": "dipole layers between amorphous silica and largely crystalline hafnia", "design": {"dopant": "Ga", "codopant": "Sc", "share": 50}, "added_cations_1e14_per_cm2": {"Ga": 3.63, "Sc": 3.63}, "method": "Learned potentials made this structure. NEP89 quenched the two films, and PET-MAD relaxed them, and then, with every mass set to 25 u, melted the middle of the stack at 5000 K, held it at 3200 K for 4.5 ps, cooled it to 1400 K in 9 ps and then to 100 K, and relaxed it. r²SCAN at 500 eV (PAW, Γ point, dipole correction) then relaxed it for up to 12 steps, towards 0.12 eV/Å. Atoms tagged 0 stayed where the potentials put them, and those tagged 2 moved as one body. The undoped stacks' and crystalline oxides' values were calculated beforehand in the DFT code, with the same PAW files. A threshold shift is the vacuum step of a blank, which is the same stack with a layer of HfO₂, less this stack's.", "check_against_measurements": "This method missed its check: for six elements, differences between mean shifts were 0.32 V off, where 0.25 was allowed and predicting no change gives 0.44. That supports a large change's direction, and not its size. The other quantities are unchecked. No measured shift was compared for Ga. Measured with Sc alone, in other stacks: −0.05 V for a whole film of its oxide, with fixed charge taken out (Adachi et al., ECS Transactions 11(4), 157, 2007).", "limits": "There is no silicon channel, gate metal or fixed charge, and the layer was put at the interface by hand. The potentials have no explicit long-range electrostatics. PET-MAD's energies favour large dipoles more than r²SCAN's do, so it probably exaggerates differences between layers. The slab's free faces can set its gap. The melt's height is fixed by an assumed volume for each oxide, which the added thickness mostly repeats.", "note": "This is one small glass. Its step scatters from glass to glass by 0.6 to 1.2 V, depending on the layer, so only the mean of many is a prediction. A state's shares are as the DFT code divides it among the atoms, and another division would give other shares.", "zero_of_the_shifts": "The blank only adds HfO₂ to HfO₂, which should shift nothing, yet its vacuum step lies 0.26 ± 0.05 V from that of the stack with no layer, for an unknown cause. So the zero of these shifts is unsure by about that much, and those from the blank were mostly more negative than the measured ones. This layer's mean shift is negative from the blank and positive from the stack with no layer, so the calculation doesn't show which way it moves a threshold.", "threshold_shift_of_all_cells_V": {"mean": -0.052, "standard_error": 0.061, "cells": 126, "mean_from_the_stack_with_no_layer": 0.207}, "r2SCAN": {"vacuum_step_hafnia_less_silica_eV": -1.494, "slab_gap_eV": 4.232, "highest_filled_state_shares": {"Si": 0.03, "O": 0.95, "Hf": 0.01, "Sc": 0.01, "Ga": 0.0}, "lowest_empty_state_shares": {"Si": 0.0, "O": 0.49, "Hf": 0.27, "Sc": 0.03, "Ga": 0.21}, "threshold_shift_V": -0.588, "largest_force_left_eV_per_angstrom": 0.097, "dopants": {"Ga": {"effective_coordination_number": 3.74, "oxygen_bond_angstrom": 1.833, "share_of_its_oxygens_on_Si": 0.4, "share_of_its_oxygens_on_Hf": 0.6}, "Sc": {"effective_coordination_number": 4.51, "oxygen_bond_angstrom": 2.046, "share_of_its_oxygens_on_Si": 0.12, "share_of_its_oxygens_on_Hf": 0.76}}, "Si_O_Si_bridges": 44, "oxygens_on_one_Si": 8, "O_O_bonds": 0}, "structure_from_the_learned_potentials": {"cell_angstrom": [10.5, 10.5, 29.0], "elements": "Si Si Si O O Si O Si O O O O O Si O Si O Si O O O Si O O Si O O O O O Si Si Si O Si Si O Si O O O O Si O Si O O O O O Si Si O O O Si Si O O O Si O O Si O O O O O O O O Hf O O O Hf O O O O O O O O O O O Hf Hf O O O O Hf O Hf Hf Hf Hf Hf O O O O Hf O Hf O Hf Hf O O O O Hf O O Hf O Hf Hf Hf O O Hf Hf O Hf Hf O O O O Hf O O O O O O O O O O Sc O O Ga O O Sc Ga Ga O Sc O O O O Sc Ga O O", "tags": "10000010011110101010001000001111110011000001101000111111111011110110100012221221221222211111122111212121121212221121112221122111221221211122122111111111111111111111", "positions_angstrom": [[4.581, 6.132, 11.903], [4.351, 6.326, 8.987], [2.448, 8.462, 8.138], [2.838, 4.144, 6.298], [7.627, 9.33, 5.44], [5.653, 1.527, 7.887], [5.09, 0.829, 9.218], [7.677, 0.293, 6.135], [6.146, 0.677, 6.568], [8.47, 5.469, 12.53], [9.905, 10.298, 14.094], [3.857, 6.438, 10.507], [1.618, 7.907, 15.418], [7.079, 5.138, 6.24], [8.408, 9.765, 12.053], [1.261, 4.443, 6.548], [2.214, 4.073, 10.797], [0.442, 7.311, 6.489], [4.644, 9.373, 10.909], [1.574, 8.473, 6.754], [0.241, 3.421, 5.747], [9.214, 2.897, 6.063], [7.752, 3.592, 10.89], [8.537, 1.519, 5.404], [8.112, 7.9, 6.07], [5.745, 7.101, 8.829], [7.882, 7.853, 7.691], [10.353, 6.924, 7.939], [10.3, 3.374, 10.503], [0.359, 10.064, 11.076], [0.17, 7.302, 9.456], [9.711, 9.016, 11.472], [7.539, 5.152, 11.289], [0.412, 5.91, 10.264], [7.291, 6.694, 8.68], [4.309, 4.074, 6.976], [4.724, 9.988, 13.591], [8.643, 0.396, 13.252], [3.362, 9.729, 8.486], [4.557, 2.524, 7.289], [8.149, 4.062, 5.679], [8.451, 0.153, 7.552], [8.473, 1.536, 8.421], [9.478, 8.151, 10.132], [3.962, 10.394, 9.834], [7.405, 5.312, 7.832], [1.477, 8.254, 9.427], [3.285, 7.091, 8.052], [7.002, 2.208, 8.49], [9.685, 7.836, 5.636], [4.143, 9.084, 12.437], [8.994, 2.54, 11.022], [7.873, 6.218, 10.098], [3.643, 5.213, 12.807], [8.968, 1.834, 12.487], [1.778, 1.86, 14.137], [1.743, 0.03, 11.726], [8.904, 1.322, 9.946], [1.3, 1.123, 12.776], [4.376, 4.826, 8.411], [2.347, 4.261, 12.461], [5.991, 5.43, 11.681], [2.704, 3.013, 13.422], [0.891, 4.38, 9.851], [0.984, 4.418, 8.167], [2.757, 0.65, 10.609], [2.51, 9.241, 12.401], [9.368, 2.627, 7.661], [7.4, 0.471, 14.255], [7.318, 6.586, 5.506], [1.026, 5.926, 5.91], [5.529, 4.662, 6.051], [1.535, 10.087, 19.47], [3.861, 6.491, 21.774], [6.348, 1.244, 23.533], [3.861, 9.99, 21.775], [6.51, 3.017, 19.527], [6.39, 6.491, 21.576], [1.143, 6.487, 21.597], [10.416, 3.011, 17.914], [6.347, 4.742, 23.53], [3.548, 1.237, 23.594], [5.23, 1.273, 19.856], [8.788, 8.238, 23.596], [1.102, 4.737, 23.553], [6.348, 8.247, 23.526], [9.117, 2.984, 21.781], [7.765, 1.426, 19.485], [6.744, 10.035, 19.504], [4.114, 8.398, 18.185], [5.295, 8.211, 19.909], [0.061, 4.786, 19.935], [5.343, 6.496, 17.892], [6.39, 9.998, 21.572], [2.4, 6.488, 23.176], [5.534, 9.948, 17.986], [1.498, 6.603, 19.552], [9.419, 4.874, 18.243], [10.235, 1.235, 22.076], [10.389, 8.457, 14.702], [7.641, 9.989, 23.161], [10.497, 8.077, 19.864], [1.144, 9.989, 21.595], [5.014, 1.013, 16.171], [9.82, 6.498, 14.601], [2.399, 2.986, 23.176], [5.249, 4.798, 19.911], [10.232, 4.735, 22.079], [6.377, 6.326, 15.037], [7.64, 6.488, 23.163], [2.399, 9.988, 23.177], [9.117, 9.986, 21.779], [2.589, 1.326, 19.668], [2.966, 10.099, 17.906], [6.392, 2.987, 21.573], [1.446, 2.985, 19.416], [8.471, 1.719, 16.55], [7.795, 8.254, 19.655], [7.64, 2.985, 23.162], [3.548, 8.238, 23.593], [4.979, 4.74, 22.057], [3.984, 4.767, 18.05], [6.633, 6.499, 19.411], [1.145, 2.982, 21.594], [3.863, 2.989, 21.778], [9.249, 8.378, 18.179], [4.088, 1.344, 18.064], [2.846, 6.739, 17.984], [4.978, 8.242, 22.055], [4.98, 1.24, 22.056], [4.261, 8.52, 16.019], [1.104, 8.239, 23.554], [8.786, 4.735, 23.594], [2.594, 8.357, 19.759], [10.233, 8.238, 22.078], [3.334, 5.379, 16.018], [0.085, 1.267, 19.952], [2.84, 2.988, 17.812], [1.104, 1.24, 23.553], [8.79, 1.234, 23.595], [0.14, 9.949, 18.013], [9.118, 6.487, 21.784], [3.547, 4.739, 23.591], [0.372, 6.326, 17.716], [2.556, 4.773, 19.54], [4.576, 6.774, 15.042], [5.374, 3.15, 17.9], [8.917, 4.493, 16.296], [1.832, 6.44, 16.418], [9.008, 8.29, 16.125], [7.789, 4.585, 19.393], [6.98, 0.442, 16.135], [9.728, 2.891, 15.963], [10.121, 6.043, 12.845], [8.071, 10.01, 17.877], [8.167, 6.338, 15.713], [0.562, 2.62, 14.877], [4.591, 7.515, 12.815], [2.467, 0.778, 15.104], [8.194, 6.536, 17.879], [9.381, 1.084, 18.298], [3.98, 10.263, 15.243], [10.296, 7.946, 12.591], [1.03, 4.994, 12.961]]}, "structure_after_r2SCAN": {"cell_angstrom": [10.5, 10.5, 29.0], "elements": "Si Si Si O O Si O Si O O O O O Si O Si O Si O O O Si O O Si O O O O O Si Si Si O Si Si O Si O O O O Si O Si O O O O O Si Si O O O Si Si O O O Si O O Si O O O O O O O O Hf O O O Hf O O O O O O O O O O O Hf Hf O O O O Hf O Hf Hf Hf Hf Hf O O O O Hf O Hf O Hf Hf O O O O Hf O O Hf O Hf Hf Hf O O Hf Hf O Hf Hf O O O O Hf O O O O O O O O O O Sc O O Ga O O Sc Ga Ga O Sc O O O O Sc Ga O O", "tags": "10000010011110101010001000001111110011000001101000111111111011110110100012221221221222211111122111212121121212221121112221122111221221211122122111111111111111111111", "positions_angstrom": [[4.633, 6.28, 11.924], [4.351, 6.326, 8.987], [2.448, 8.462, 8.138], [2.838, 4.144, 6.298], [7.627, 9.33, 5.44], [5.653, 1.527, 7.887], [5.12, 0.816, 9.209], [7.677, 0.293, 6.135], [6.146, 0.677, 6.568], [8.621, 5.679, 12.539], [10.198, 10.492, 13.96], [3.912, 6.521, 10.51], [2.318, 8.207, 15.139], [7.079, 5.138, 6.24], [8.526, 9.87, 12.127], [1.261, 4.443, 6.548], [2.219, 4.167, 10.767], [0.442, 7.311, 6.489], [4.586, 9.5, 10.964], [1.574, 8.473, 6.754], [0.241, 3.421, 5.747], [9.214, 2.897, 6.063], [7.771, 3.738, 10.982], [8.537, 1.519, 5.404], [8.112, 7.9, 6.07], [5.745, 7.101, 8.829], [7.882, 7.853, 7.691], [10.353, 6.924, 7.939], [10.296, 3.436, 10.472], [0.397, 10.296, 10.991], [0.146, 7.365, 9.45], [9.808, 9.186, 11.416], [7.628, 5.316, 11.358], [0.383, 5.975, 10.264], [7.291, 6.694, 8.68], [4.309, 4.074, 6.976], [4.839, 9.974, 13.721], [8.825, 0.532, 13.289], [3.362, 9.729, 8.486], [4.557, 2.524, 7.289], [8.149, 4.062, 5.679], [8.451, 0.153, 7.552], [8.473, 1.536, 8.421], [9.494, 8.302, 10.098], [3.942, 10.45, 9.812], [7.405, 5.312, 7.832], [1.48, 8.279, 9.428], [3.285, 7.091, 8.052], [7.002, 2.208, 8.49], [9.685, 7.836, 5.636], [4.119, 9.254, 12.5], [8.986, 2.642, 11.022], [7.936, 6.29, 10.084], [3.692, 5.32, 12.739], [9.016, 1.962, 12.491], [1.873, 2.078, 14.083], [1.748, 0.3, 11.678], [8.862, 1.4, 9.969], [1.344, 1.463, 12.667], [4.376, 4.826, 8.411], [2.401, 4.4, 12.419], [6.103, 5.681, 11.79], [2.84, 3.197, 13.413], [0.882, 4.446, 9.842], [0.984, 4.418, 8.167], [2.774, 0.804, 10.526], [2.501, 9.567, 12.503], [9.368, 2.627, 7.661], [7.701, 0.646, 14.431], [7.318, 6.586, 5.506], [1.026, 5.926, 5.91], [5.529, 4.662, 6.051], [2.11, 10.832, 19.523], [4.503, 7.264, 21.824], [6.99, 2.018, 23.583], [4.503, 10.764, 21.826], [7.118, 3.739, 19.573], [7.032, 7.265, 21.626], [1.785, 7.26, 21.647], [10.946, 3.718, 17.916], [6.989, 5.516, 23.581], [4.19, 2.011, 23.644], [5.826, 2.043, 19.93], [9.43, 9.012, 23.647], [1.744, 5.511, 23.604], [6.99, 9.021, 23.576], [9.759, 3.758, 21.832], [8.37, 2.128, 19.541], [7.359, 10.76, 19.552], [4.697, 9.14, 18.31], [5.944, 9.029, 19.97], [0.67, 5.536, 19.974], [5.973, 7.261, 18.022], [7.032, 10.771, 21.622], [3.042, 7.262, 23.227], [6.112, 10.8, 18.028], [2.11, 7.326, 19.597], [10.028, 5.586, 18.268], [10.877, 2.009, 22.127], [11.021, 8.772, 14.503], [8.283, 10.763, 23.211], [11.124, 8.82, 19.87], [1.786, 10.763, 21.646], [5.29, 1.655, 16.122], [10.168, 6.958, 14.513], [3.041, 3.76, 23.226], [5.887, 5.52, 19.96], [10.874, 5.509, 22.129], [6.914, 7.312, 15.077], [8.282, 7.262, 23.214], [3.041, 10.762, 23.227], [9.759, 10.76, 21.83], [3.178, 2.086, 19.715], [3.521, 10.833, 17.994], [7.034, 3.761, 21.624], [2.026, 3.735, 19.445], [8.773, 2.466, 16.642], [8.435, 9.009, 19.7], [8.282, 3.759, 23.213], [4.19, 9.012, 23.643], [5.621, 5.514, 22.108], [4.628, 5.496, 18.111], [7.294, 7.238, 19.478], [1.787, 3.756, 21.645], [4.505, 3.763, 21.828], [9.881, 9.129, 18.177], [4.634, 2.086, 18.13], [3.457, 7.496, 18.051], [5.62, 9.016, 22.105], [5.622, 2.014, 22.107], [4.756, 9.233, 16.235], [1.746, 9.013, 23.604], [9.428, 5.509, 23.645], [3.202, 9.099, 19.847], [10.875, 9.012, 22.129], [4.088, 6.103, 16.119], [0.675, 2.036, 19.981], [3.401, 3.746, 17.854], [1.746, 2.013, 23.604], [9.432, 2.008, 23.646], [0.713, 10.723, 18.072], [9.76, 7.261, 21.835], [4.189, 5.513, 23.642], [1.049, 6.932, 17.726], [3.185, 5.515, 19.597], [5.087, 7.671, 15.024], [5.965, 3.842, 17.937], [9.378, 5.196, 16.358], [2.518, 7.057, 16.48], [9.9, 8.808, 16.164], [8.406, 5.304, 19.434], [7.328, 1.103, 16.266], [10.042, 3.566, 15.958], [10.273, 6.289, 12.788], [8.635, 10.69, 17.843], [8.663, 7.076, 15.805], [0.696, 2.793, 14.909], [4.569, 7.678, 12.81], [2.622, 0.964, 14.968], [8.819, 7.271, 17.952], [9.934, 1.823, 18.298], [4.285, 10.819, 15.308], [10.59, 8.14, 12.418], [1.065, 5.086, 12.947]]}, "run_times": ["melt and quench of 2 cells with the learned potential PET-MAD, 64 runs (164 atoms): 2,582 to 6,351 s each on 4 vCPUs (AMD EPYC, Intel Xeon).", "r²SCAN relaxation, 127 runs (164 atoms): 113 to 1,102 s each on 16 vCPUs (AMD EPYC, Intel Xeon).", "HSE06 single point, 4 runs (164 atoms): 692 to 893 s each on 16 vCPUs (AMD EPYC, Intel Xeon)."]}